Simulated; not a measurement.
{"formula": "Rb2PaPuO6", "space_group": "P4/mmm", "property": "magnetic ordering temperature, exchange couplings and magnons", "method": {"name": "r²SCAN linear response, with a classical Monte Carlo", "program": "The DFT code and UppASD 6.0.2", "known_error": "Our tests had too few crystals with such spins to give its error."}, "notes": ["The spins are turned slightly, with all the electrons free to relax, and the energy is mapped on E = −Σ J e·e over pairs of unit vectors, so a positive J favours parallel spins.", "The response is on a k-mesh of 75 points, with 212 empty bands and a smearing of 0.05 eV.", "The response leaves out the U with which the crystal was relaxed.", "The Curie–Weiss temperature is much rougher than an ordering temperature, and can have the wrong sign where couplings compete.", "With the same couplings, quantum spins S would have mean-field and Curie–Weiss temperatures (S + 1)/S times as large as these classical ones.", "The remaining notes are on the crystal's structure and ground state.", "Few compounds of Pa have been made, so a missing competing phase is likelier than usual.", "With spin–orbit coupling a gap in r²SCAN+U is usually too narrow, so it needn't be nearer the real one than the gap without.", "r²SCAN+U can choose the wrong magnetic order, or give one to a crystal that really has none."], "caution": "Some of these results are doubtful; see the notes after them.", "values": {"neel_temperature_K": null}, "structure": {"cell": {"a": 4.342, "c": 8.67}, "sites": [["Rb", "2g", 0, 0, 0.2562], ["Pa", "1c", 0.5, 0.5, 0], ["Pu", "1d", 0.5, 0.5, 0.5], ["O", "2e", 0, 0.5, 0.5], ["O", "2f", 0, 0.5, 0], ["O", "2h", 0.5, 0.5, 0.2533]], "relaxed_in": "r²SCAN+U (U = 1 eV on Pu)", "starting_structure": "a calculated one from the Alexandria database"}, "ground_state": {"method": "r²SCAN+U", "program": "dft", "energy_above_hull_meV_per_atom": 22, "magnetic_order": "antiferromagnetic"}, "notes_on_the_results": {"notes": ["Because of the f moments of Pu, none of the figures below is given as a value.", "In this calculation it is an insulator. Its spins are Pu 3.02 μB, with what they induce around them. Spin–orbit coupling is left out, and the functional describes the f moments of Pu badly, so what follows may be far from the truth.", "The chief couplings in meV, each with the first atom's number of such neighbours and how their spins lie: Pu–Pu −7.99 (4 at 4.34 Å, opposed), +0.32 (4 at 6.14 Å, parallel), −0.41 (2 at 8.68 Å, opposed), +0.01 (4 at 8.68 Å, parallel).", "All of one atom's couplings add up to: Pu +34.0 meV. In such a sum each counts as positive where it favours this order. The model fades them out between 7 and 14 Å, and each sum is of the faded ones, though the chief couplings are given whole. In the model, parallel spins lie 33 meV per spin above this order, with the structure held.", "In the model this order is stable against every small turn, so no spiral, canting or other order lies lower.", "In a classical Monte Carlo (UppASD) it orders at 75 K, against 132 K in mean field. The Curie–Weiss temperature is −121 K for these classical spins.", "Magnons, by UppASD's linear spin-wave theory without anisotropy: their band is 23 meV wide, and long waves travel at 10 km/s in the fastest direction and 4.2 in the slowest.", "In our tests this response put near neighbours' couplings up to about 4 meV too far in favour of the order that it started from. With couplings as weak as these, that can decide whether the order is stable, and raise its temperature and its magnons' energies and speeds.", "The remaining notes are on the crystal's structure and ground state.", "The ground state's moments on plutonium are the spins alone, without the orbital moments that spin–orbit coupling brings. The real moments on plutonium, and their order, may be quite different, or they may vanish."]}, "run_times": {"this_property": ["r²SCAN single point (20 atoms, 75 k-points, spin-polarised, light settings): 75 s on 4 vCPUs (Intel Xeon).", "r²SCAN single point with exchange couplings (20 atoms, 75 k-points, spin-polarised): 2.6 min on 16 vCPUs (Intel Xeon).", "UppASD, classical Heisenberg Monte Carlo temperature scan with the model's ground state and spin waves (2 spins and 78 couplings per cell, supercells of some thousands of spins): 26 s on 16 vCPUs (AMD EPYC).", "Together these used 54 vCPU-minutes."]}}